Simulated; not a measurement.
{"formula": "SrCu3Ti4O12", "space_group": "Im-3", "property": "magnetic ground state among collinear orders", "method": {"name": "r²SCAN", "program": "dft", "known_error": "On insulators without a U in our tests, it told rightly whether a magnet has a net moment or is an antiferromagnet in 124 of 135, missed measured ordered moments by 0.4 μB on average, and gave an order to 9 of 22 that really have none. Its competing phases and elements may have used any of our builds. Put on one zero, their energies agreed within 0.13 meV per atom in nine of ten, but about one magnetic run in fifty ended in another state."}, "notes": ["The moments are spins alone, and a site's is that within a sphere whose radius is about 0.4 of its atom's shortest bond."], "caution": "Some of these results are doubtful; see the notes after them.", "structure": {"cell": {"a": 7.425}, "sites": [["Sr", "2a", 0, 0, 0], ["Cu", "6b", 0, 0.5, 0.5], ["Ti", "8c", 0.25, 0.25, 0.25], ["O", "24g", 0, 0.1798, 0.3053]], "relaxed_in": "r²SCAN", "starting_structure": "a calculated one from the Materials Project"}, "values": {"magnetic_order": "antiferromagnetic", "kind_of_order_is_decided_in_this_method": true, "net_moment_μB_per_formula_unit": 0.0, "site_moments_μB": {"Cu": [0.65, -0.65], "O": [0.07, -0.07]}, "list_of_orders": [{"order": "the ground state's order (spins opposed in all of the Cu–Cu pairs at 3.71 Å)", "energy_meV_per_magnetic_atom": -6.1}, {"order": "spins opposed in 1/3 of the Cu–Cu pairs at 3.71 Å", "energy_meV_per_magnetic_atom": -4.1}, {"order": "parallel spins", "energy_meV_per_magnetic_atom": 0}, {"order": "spins opposed in 2/3 of the Cu–Cu pairs at 3.71 Å", "energy_meV_per_magnetic_atom": 3.8}]}, "ground_state": {"method": "r²SCAN", "program": "dft", "energy_above_hull_meV_per_atom": 20}, "notes_on_the_results": {"notes": ["By their coarse meshes of k-points, the list's energies can be several meV off.", "Spins are opposed in all of the Cu–Cu pairs at 3.71 Å and in none at 5.25 Å. The spins form alternating (111) layers, 2.1 Å apart.", "This is the lowest state found from five collinear starts. The list's distances and energies, per Cu, are from rougher runs with fewer k-points, on the structure relaxed from parallel spins. With the full k-points, and relaxed only where that promised a gain, this state lies 6.1 meV per Cu below parallel spins. Relaxing this order promised next to no gain, so its structure is the one to which the parallel start relaxed. The list leaves out the state without moments, which lies at +327.", "Without a U, the gap in r²SCAN of a compound with moments on an open d shell can be several times too narrow."]}}